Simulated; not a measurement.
{"formula": "Fe4Ni3", "space_group": "P-1", "property": "magnetic ground state among collinear orders", "method": {"name": "r²SCAN", "program": "dft", "known_error": "On metals of V to Ni other than oxides and halides in our tests, it told rightly whether a magnet has a net moment or is an antiferromagnet in 82 of 96, made strong magnets' net moments 14% too large on average, and gave moments to 13 of 22 that have no magnetic order. Its competing phases and elements may have used one too. Put on one zero, their energies agreed within 0.13 meV per atom in nine of ten, but about one magnetic run in fifty ended in another state."}, "notes": ["The moments are spins alone, and a site's is that within a sphere whose radius is about 0.4 of its atom's shortest bond.", "A label such as Fe1 counts that element's sites, in the structure's order.", "Moments that are too large can reverse the polarisation's sign, as they do in iron.", "r²SCAN puts the magnetic metals Cr, Fe and Co too low in energy beside many of their compounds, so one that has been made can seem unstable, most of all where that element is among its competing phases.", "In our tests r²SCAN made most magnetic metals' net moments too large, a few by over half. A weak moment can be several times too large, and even a large one may not be real."], "caution": "Some of these results are doubtful; see the notes after them.", "structure": {"cell": {"a": 5.012, "b": 5.665, "c": 6.175, "alpha": 67.91, "beta": 89.08, "gamma": 77.45}, "sites": [["Fe", "1a", 0, 0, 0], ["Fe", "1d", 0.5, 0, 0], ["Fe", "2i", 0.0785, 0.7103, 0.4334], ["Fe", "2i", 0.2192, 0.142, 0.2932], ["Fe", "2i", 0.3646, 0.5638, 0.148], ["Ni", "2i", 0.1402, 0.4305, 0.859], ["Ni", "2i", 0.2841, 0.8572, 0.7154], ["Ni", "2i", 0.4254, 0.2839, 0.5756]], "relaxed_in": "r²SCAN", "starting_structure": "a calculated one from the Alexandria database"}, "values": {"magnetic_order": "ferromagnetic", "kind_of_order_is_decided_in_this_method": true, "net_moment_μB_per_formula_unit": 13.36, "magnetisation_T": 1.97, "site_moments_μB": {"Fe1": 2.93, "Fe2": 2.91, "Fe3": 2.93, "Fe4": 2.93, "Fe5": 2.93, "Ni1": 0.78, "Ni2": 0.76, "Ni3": 0.78}, "spin_polarisation_at_fermi_level_percent": -60, "list_of_orders": [{"order": "parallel spins", "energy_meV_per_magnetic_atom": 0}, {"order": "spins opposed in none of the Fe4–Fe5 pairs at 2.48 Å, none of the Fe3–Fe4 pairs at 2.49 Å, all of the Fe1–Fe2 pairs at 2.51 Å and none of the Fe2–Fe5 pairs at 2.53 Å", "energy_meV_per_magnetic_atom": 54}, {"order": "spins opposed in none of the Fe4–Fe5 pairs at 2.48 Å, none of the Fe3–Fe4 pairs at 2.49 Å, all of the Fe1–Fe2 pairs at 2.51 Å and all of the Fe2–Fe5 pairs at 2.53 Å", "energy_meV_per_magnetic_atom": 89}, {"order": "spins opposed in all of the Fe4–Fe5 pairs at 2.48 Å, none of the Fe3–Fe4 pairs at 2.49 Å, none of the Fe1–Fe2 pairs at 2.51 Å and none of the Fe2–Fe5 pairs at 2.53 Å", "energy_meV_per_magnetic_atom": 118}]}, "ground_state": {"method": "r²SCAN", "program": "dft", "energy_above_hull_meV_per_atom": 29}, "notes_on_the_results": {"notes": ["By their coarse meshes of k-points, the list's energies can be several meV off.", "The polarisation is averaged over about 0.1 eV, and is negative since it favours the minority spin.", "This is the lowest state found from 44 collinear starts. The list's distances and energies, per Fe or Ni atom, are from rougher runs with fewer k-points, on the structure relaxed from parallel spins. With the two compared states relaxed and with the full k-points, the best other state lies 53 meV per Fe or Ni atom higher. The list leaves out further states, from +107 up."]}}